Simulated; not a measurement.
{"reaction": "[Zn(H₂O)₆]²⁺ + Cl⁻ ⇌ [ZnCl(H₂O)₅]⁺ + H₂O", "what": "Binding of Cl⁻, to give Zn(II) with 1 × chloride, at a net charge of +1", "ligand": {"name": "chloride", "as_a_neutral_molecule": "HCl", "SMILES_without_its_movable_protons,_and_with_its_donors_numbered": "[Cl-:1]"}, "about": "An equilibrium in water at 25 °C and infinite dilution, of the sort that decides what wet etches, cleans and polishes dissolve and keep in solution. A complex here has one central atom, and is given in its lowest form found, with whatever number of bound waters that has. Ions and ligands are crossed to fill series, so many of these species would really precipitate, polymerise or react further, or form too slowly to be seen, and none of that is considered.", "series": ["Binding of Cl⁻, to give M(II) with 1 × chloride, at a net charge of +1", "Binding of L, with a charge of −1, to give Zn(II) with 1 × L, at a net charge of +1", "Binding of Cl⁻, to give Zn(II) with n × chloride, at a net charge of +2 − n"], "method": {"solvent": "There are two models of the water, both inside a continuum. The fuller one gives each solute 12 explicit outer waters, beyond any that are bound to its centre. The other has no outer waters. The continuum has no hydrogen bonds, and hydrates small or highly charged ions too weakly, so without outer waters a reaction that neutralises charge is often too favourable by many powers of ten.", "structures": "The learned potential OrbMol-v2, with a cheap continuum and corrections from DFT, searched the number of bound waters, the donors, the protons' places, the shape and the conformation. The lowest forms were then relaxed in B3LYP-D4 by PySCF, in C-PCM water with SMD's radii, with def2-SVP on H to F, def2-TZVP on heavier atoms (less the main groups' f functions), and diffuse functions on N, chalcogens and halogens. They were ranked by their free energy in ωB97M-V, the main method, less 8 kJ/mol for each bound water, which is our estimate of its gain from outer waters. The lowest was given outer waters, as were any close second and any likely form with one or two more bound waters, which may last only among outer ones. The lowest of those was then taken, by that method and the potential's vibrations, or by DFT's own where those were in doubt. It's used in every method. The model with no outer waters uses the form from which that cluster was begun, which needn't be its own lowest. Except under its clusters, a species is described below as it is with no outer waters.", "outer_waters": "The learned potential searched about 250 arrangements of the outer waters on that form, and B3LYP-D4 relaxed the whole of the likeliest cluster in which the solute keeps its protons and ligands. Its vibrations are from one-sided differences of DFT's forces, less the potential's estimate of their anharmonic error. A solute X has the chemical potential of X(H₂O)₁₂, less that of (H₂O)₁₂ at a twelfth of the liquid's concentration. One minimum so stands for the liquid's many arrangements. Bound waters may come off as it relaxes, which leaves more than 12 outer ones, and those further ones are subtracted at water's own chemical potential. The solute's conformation isn't searched again among the waters, so it may keep an inner hydrogen bond that they would really open. A free ligand, or an ion with only water's ligands, usually has the mean of two or three independent searches. Any CCSD(T) value with outer waters is ωB97M-V's, plus what CCSD(T) changes in the reaction without them, in which each proton is for this counted as H₃O⁺ less H₂O. There is none if a species has another form among the waters.", "free_energies": "All methods share the terms for nuclear motion: a rigid rotor with B3LYP-D4's unscaled harmonic vibrations, from differences of its forces, with Grimme's free-rotor entropy for modes under about 100 cm⁻¹. Small imaginary wavenumbers, which waters' nearly free turns often give, count as real. The terms include the spin's multiplicity and the symmetry number, which for a complex and its clusters is that of its donors on the nearest ideal polyhedron, halved if it's chiral and its ligand isn't. A linear complex has the whole molecule's, if that is larger. Other forms, conformers and orbital degeneracy aren't counted. Solutes are at 1 mol/L, and water is the pure liquid.", "energies": "Final energies are single points by PySCF, in the def2-TZVPD basis with density fitting, in SMD's continuum of water at 25 °C, with SMD18's radii for Br and I and at least 2 Å for each metal. Elements past Kr have def2's scalar-relativistic core potentials, and there is no other relativity, no spin–orbit coupling and no counterpoise correction. The second continuum is C-PCM, with 1.2 times the van der Waals radii (1.32 Å for H, and at least 2.4 Å for metals) and no surface tensions. The values in a vacuum are on the same structures. There most ions with two or more negative charges don't bind their last electrons, which only the basis holds in. CCSD(T) is a composite estimate of its basis limit in a vacuum, with ωB97M-V's solvation energy added: Hartree–Fock in quadruple zeta, MP2's correlation extrapolated from triple and quadruple zeta (both by PySCF), and Psi4's DLPNO-CCSD(T) less its local MP2 in triple zeta, with its normal cut-offs, but for a tight one on pairs and looser ones on triples. The bases are jun-cc-pV(n+d)Z for H, B to F and Al to Cl, cc-pwCVnZ for the d block, and aug-cc-pwCVnZ less its highest diffuse shell for the heavier p block, with core potentials from Cu on. The d block's outer cores and the heavier p block's d shells are correlated, and other cores are frozen. On 14 small reactions of ours, the local approximation was 0.014 eV (0.6% of their mean size) from canonical CCSD(T) on average, and at most 0.04 eV (3%), and bound every complex a little too weakly.", "water": "With outer waters, a water molecule's chemical potential is the step from (H₂O)₁₂ to (H₂O)₁₃, by the means of about 16 searches of each. Without them, it's that of one molecule in the continuum, at 55.34 mol/L.", "properties": "Charges, spins and Wiberg's bond orders are of ωB97M-V's orbitals in SMD, in intrinsic atomic orbitals that are built on the free atoms' Hartree–Fock orbitals. The frontier levels are that calculation's too, where the lowest empty one is often a diffuse state, and the dipole is about the centre of mass.", "tests": "Of 464 species that were searched again with twice the starts, 13 came out over 14 kJ/mol lower with outer waters, which is 2.5 powers of ten in a constant, and 13 as much higher. The largest fall was 25 kJ/mol. Of 925 searches of outer waters on ions that had several, 1 ended over 25 kJ/mol above their middle one, or the lower of two. Such a stray is left out, but wouldn't be noticed in a complex with a ligand, which nearly always has only one. In 189 reactions with no outer waters, ωB97M-V/def2-QZVPPD was 2.9 kJ/mol from the main method on average (4.2% of their free energies' mean size). In 189 reactions with no outer waters, ωB97M-V by Psi4 was 0.9 kJ/mol from the main method on average (1.3% of their free energies' mean size).", "runs": "The runs below include those on rival forms, whose warnings needn't apply to the forms that are used."}, "results": [{"model": "with 12 outer waters", "equation": "[Zn(H₂O)₆]²⁺ + Cl⁻ ⇌ [ZnCl(H₂O)₅]⁺ + H₂O", "known_error": "Against 553 binding constants that were measured, or follow from measured constants, ωB97M-V's values with 12 outer waters were 2.5 powers of ten off on average (50% of their mean size), with a mean error of +1.8. The other methods' average misses were: PBE0-D3(BJ) 3.3, r²SCAN-D4 2.9, CCSD(T) 2.5 (on 131). Between like-charged cases that differ only in the ion or the ligand, the 2741 changes were off by 67% of their measured mean size, and 92% of the 1754 of a power of ten or more had the right sign. Within one oxidation state, the 2708 changes were off by 67% of their measured mean size, and 92% of the 1736 of a power of ten or more had the right sign. The check of ωB97M-V, whose marks were 2 powers of ten, 50% and 85%, was missed. For the 270 with a ligand that we class, like this one, as binding by one donor, the mean error was +0.3, with a standard deviation of 1.9. For the 137 with this case's charges, the mean error was +1.3, with a standard deviation of 2.0. For the 45 with this ion, the mean error was +2.7, with a standard deviation of 2.1. For the 39 with this ligand, the mean error was −1.0, with a standard deviation of 2.0.", "scatter": "Independent searches of one solute's outer waters scatter by about 6 kJ/mol, which here is a standard deviation of about 1.3 in the value.", "log₁₀ K of binding": {"ωB97M-V": 0.3, "PBE0-D3(BJ)": 1.0, "r²SCAN-D4": 0.5, "CCSD(T)": 1.2}, "agreement": "The 4 methods agree in sign, and span 0.9. They share the structures and the model of the water, whose errors aren't in that spread."}, {"model": "with no outer waters", "equation": "[Zn(H₂O)₆]²⁺ + Cl⁻ ⇌ [ZnCl(H₂O)₅]⁺ + H₂O", "known_error": "Against 553 binding constants that were measured, or follow from measured constants, ωB97M-V's values with no outer waters were 9.3 powers of ten off on average (185% of their mean size), with a mean error of +9.3. The other methods' average misses were: PBE0-D3(BJ) 10.0, r²SCAN-D4 10.1, LC-ωPBE-D3(BJ) 10.4, CCSD(T) 9.1 (on 188). Between like-charged cases that differ only in the ion or the ligand, the 2741 changes were off by 121% of their measured mean size, and 93% of the 1754 of a power of ten or more had the right sign. Within one oxidation state, the 2708 changes were off by 120% of their measured mean size, and 93% of the 1736 of a power of ten or more had the right sign. The check of ωB97M-V, whose marks were 2 powers of ten, 50% and 85%, was missed. For the 270 with a ligand that we class, like this one, as binding by one donor, the mean error was +6.9, with a standard deviation of 5.1. For the 137 with this case's charges, the mean error was +7.7, with a standard deviation of 4.2. For the 45 with this ion, the mean error was +8.0, with a standard deviation of 5.3. For the 39 with this ligand, the mean error was +8.3, with a standard deviation of 4.2.", "log₁₀ K of binding": {"ωB97M-V": 8.2, "PBE0-D3(BJ)": 8.6, "r²SCAN-D4": 8.6, "LC-ωPBE-D3(BJ)": 8.7, "CCSD(T)": 9.1}, "agreement": "The 5 methods agree in sign, and span 0.9, or 11% of ωB97M-V's value. They share the structures and the model of the water, whose errors aren't in that spread.", "in_another_continuum": {"ωB97M-V in C-PCM": 7.1}}], "free_energy's_parts_kJ_per_mol": {"ωB97M-V energy in a vacuum": -846.6, "ωB97M-V SMD solvation": 803.3, "B3LYP-D4 nuclear motion, with spin and symmetry": -3.5, "total with no outer waters": -46.8, "ωB97M-V change to the model with outer waters": 45.0, "total with 12 outer waters": -1.8}, "species": [{"species": "[Zn(H₂O)₆]²⁺", "spin": "singlet", "coordination_number": 6, "shape": "octahedral", "bonds_to_the_centre": [{"donor": "H₂O", "B3LYP-D4_lengths_Å": [2.12, 2.12, 2.121, 2.125, 2.128, 2.128], "ωB97M-V_bond_orders": [0.11, 0.11, 0.11, 0.11, 0.11, 0.11]}], "ωB97M-V_charges_e": {"Zn": 1.58, "H₂O, on average": 0.07}, "most_positive_proton": {"on": "O", "ωB97M-V_charge_e": 0.436, "B3LYP-D4_bond_length_Å": 0.971}, "ωB97M-V_levels_eV": {"highest filled": -12.048, "lowest empty": 0.319}, "ωB97M-V_dipole_D": 6.14, "ωB97M-V_SMD_solvation_energy_kJ_per_mol": -912.2, "CCSD_T1_diagnostic": 0.0096, "B3LYP-D4_zero_point_energy_kJ_per_mol": 382.4, "B3LYP-D4_symmetric_stretch_of_the_bonds_to_the_centre_cm⁻¹": 347, "symmetry_number": 24, "searched": {"relaxations by the learned potential": 264, "constitutions ranked by DFT": 9, "forms that DFT began to relax": 6}, "other_forms": [{"form": "[Zn(H₂O)₅]²⁺", "spin": "singlet", "shape": "trigonal bipyramidal", "donors": {"H₂O": 5}, "free_energy_above_it_with_no_outer_waters_kJ_per_mol": {"ωB97M-V": 15.4, "PBE0-D3(BJ)": 12.4, "r²SCAN-D4": 18.5, "LC-ωPBE-D3(BJ)": 10.0}}], "its_clusters_with_outer_waters": [{"hydrogen_bonds_given_to_the_outer_waters": 12, "hydrogen_bonds_taken_from_them": 5, "ωB97M-V_charge_on_them_e": 0.56, "B3LYP-D4_bonds_to_the_centre_Å": {"H₂O": [2.102, 2.126, 2.15, 2.161, 2.169, 2.171]}, "ωB97M-V_chemical_potential_less_that_with_no_outer_waters_kJ_per_mol": -14.2}, {"hydrogen_bonds_given_to_the_outer_waters": 12, "hydrogen_bonds_taken_from_them": 5, "ωB97M-V_charge_on_them_e": 0.54, "B3LYP-D4_bonds_to_the_centre_Å": {"H₂O": [2.125, 2.137, 2.139, 2.141, 2.162, 2.184]}, "ωB97M-V_chemical_potential_less_that_with_no_outer_waters_kJ_per_mol": -15.3}, {"hydrogen_bonds_given_to_the_outer_waters": 11, "hydrogen_bonds_taken_from_them": 4, "ωB97M-V_charge_on_them_e": 0.56, "B3LYP-D4_bonds_to_the_centre_Å": {"H₂O": [2.119, 2.123, 2.126, 2.138, 2.162, 2.198]}, "ωB97M-V_chemical_potential_less_that_with_no_outer_waters_kJ_per_mol": -17.9}]}, {"species": "Cl⁻", "spin": "singlet", "ωB97M-V_most_negative_donor's_charge_e": -1.0, "ωB97M-V_levels_eV": {"highest filled": -8.9, "lowest empty": 2.17}, "ωB97M-V_dipole_D": 0.0, "ωB97M-V_SMD_solvation_energy_kJ_per_mol": -269.7, "CCSD_T1_diagnostic": 0.0066, "B3LYP-D4_zero_point_energy_kJ_per_mol": 0.0, "symmetry_number": 1, "its_clusters_with_outer_waters": [{"hydrogen_bonds_given_to_the_outer_waters": 0, "hydrogen_bonds_taken_from_them": 4, "ωB97M-V_charge_on_them_e": -0.25, "ωB97M-V_chemical_potential_less_that_with_no_outer_waters_kJ_per_mol": -32.2}, {"hydrogen_bonds_given_to_the_outer_waters": 0, "hydrogen_bonds_taken_from_them": 4, "ωB97M-V_charge_on_them_e": -0.27, "ωB97M-V_chemical_potential_less_that_with_no_outer_waters_kJ_per_mol": -30.5}, {"hydrogen_bonds_given_to_the_outer_waters": 0, "hydrogen_bonds_taken_from_them": 4, "ωB97M-V_charge_on_them_e": -0.26, "ωB97M-V_chemical_potential_less_that_with_no_outer_waters_kJ_per_mol": -31.9}]}, {"species": "[ZnCl(H₂O)₅]⁺", "spin": "singlet", "coordination_number": 6, "shape": "octahedral", "opposite_each_other": ["Cl and H₂O", "H₂O and H₂O", "H₂O and H₂O"], "bonds_to_the_centre": [{"donor": "Cl", "B3LYP-D4_lengths_Å": [2.331], "ωB97M-V_bond_orders": [0.24]}, {"donor": "H₂O", "B3LYP-D4_lengths_Å": [2.161, 2.165, 2.168, 2.172, 2.174], "ωB97M-V_bond_orders": [0.1, 0.1, 0.1, 0.09, 0.1]}], "ωB97M-V_charges_e": {"Zn": 1.53, "Cl": -0.82, "H₂O, on average": 0.06}, "most_positive_proton": {"on": "O", "ωB97M-V_charge_e": 0.431, "B3LYP-D4_bond_length_Å": 0.971}, "ωB97M-V_levels_eV": {"highest filled": -10.096, "lowest empty": 0.462}, "ωB97M-V_dipole_D": 10.51, "ωB97M-V_SMD_solvation_energy_kJ_per_mol": -347.7, "CCSD_T1_diagnostic": 0.0097, "B3LYP-D4_zero_point_energy_kJ_per_mol": 321.6, "symmetry_number": 4, "searched": {"relaxations by the learned potential": 264, "constitutions ranked by DFT": 7, "forms that DFT began to relax": 9}, "other_forms": [{"form": "[ZnCl(H₂O)₄]⁺", "spin": "singlet", "shape": "trigonal bipyramidal", "donors": {"Cl": 1, "H₂O": 4}, "free_energy_above_it_with_no_outer_waters_kJ_per_mol": {"ωB97M-V": 1.3, "PBE0-D3(BJ)": -2.3, "r²SCAN-D4": 3.3, "LC-ωPBE-D3(BJ)": -4.8}}, {"form": "[ZnCl(H₂O)₃]⁺", "spin": "singlet", "shape": "tetrahedral", "donors": {"Cl": 1, "H₂O": 3}, "free_energy_above_it_with_no_outer_waters_kJ_per_mol": {"ωB97M-V": 6.1, "PBE0-D3(BJ)": -1.0, "r²SCAN-D4": 11.5, "LC-ωPBE-D3(BJ)": -6.0}}], "B3LYP-D4_harmonic_wavenumbers_cm⁻¹": "56i 75 85 92 101 108 114 121 124 130 136 146 151 155 194 213 279 281 283 318 399 401 412 424 459 524 544 545 556 562 1571 1576 1580 1580 1584 3745 3748 3749 3753 3755 3822 3825 3826 3828 3830", "B3LYP-D4_atoms_Å": "Zn 0.000 0.000 0.000; Cl 2.110 -0.211 0.968; O -0.502 -2.099 -0.212; O 0.689 -0.105 -2.046; O -1.057 -0.052 1.888; O -1.949 0.311 -0.908; O 0.009 2.174 -0.004; H 0.141 -2.586 -0.754; H -1.802 0.568 1.952; H 0.867 2.532 0.278; H -2.524 -0.468 -0.846; H 0.135 0.393 -2.670; H -2.466 1.041 -0.531; H -0.528 -2.571 0.636; H 1.590 0.231 -2.176; H -0.485 0.156 2.646; H -0.155 2.566 -0.877", "its_clusters_with_outer_waters": [{"hydrogen_bonds_given_to_the_outer_waters": 10, "hydrogen_bonds_taken_from_them": 7, "ωB97M-V_charge_on_them_e": 0.3, "B3LYP-D4_bonds_to_the_centre_Å": {"Cl": [2.448], "H₂O": [2.125, 2.152, 2.17, 2.182, 2.2]}, "ωB97M-V_chemical_potential_less_that_with_no_outer_waters_kJ_per_mol": -11.4}], "the_first_cluster's_B3LYP-D4_atoms_Å": "Zn 0.000 0.000 0.000; Cl 2.301 -0.161 0.819; O -0.280 -2.164 -0.017; O 0.584 -0.260 -2.027; O -0.727 0.044 2.025; O -2.103 0.245 -0.596; O 0.060 2.163 -0.169; H 0.486 -2.572 -0.488; H -1.605 0.488 2.088; H 0.997 2.473 -0.143; H -2.490 -0.637 -0.807; H -0.149 -0.495 -2.658; H -2.624 0.619 0.153; H -0.299 -2.519 0.907; H 1.059 0.524 -2.412; H -0.106 0.539 2.629; H -0.269 2.498 -1.043; O -3.063 1.418 1.681; H -3.901 1.451 2.165; H -2.668 2.324 1.714; O -1.441 -1.007 -3.671; H -1.907 -1.582 -3.026; H -1.960 -0.175 -3.658; O -1.452 3.612 1.582; H -0.892 3.133 0.918; H -1.751 4.419 1.135; O 1.162 1.249 3.488; H 1.809 1.042 2.787; H 1.030 2.229 3.460; O 1.821 1.959 -2.994; H 0.990 2.483 -3.003; H 2.282 2.268 -2.187; O 1.767 -2.748 -1.753; H 1.540 -1.817 -1.981; H 2.643 -2.697 -1.342; O 0.532 3.919 3.481; H 1.204 4.522 3.128; H -0.190 3.916 2.807; O 2.750 2.650 -0.407; H 3.314 3.311 0.023; H 2.927 1.797 0.048; O -0.659 3.158 -2.601; H -0.900 4.095 -2.642; H -1.465 2.647 -2.865; O -2.564 -2.306 -1.459; H -1.764 -2.495 -0.910; H -3.214 -2.994 -1.255; O -2.679 1.423 -3.009; H -2.593 1.070 -2.089; H -3.610 1.670 -3.118; O -0.479 -2.627 2.645; H -1.305 -3.049 2.927; H -0.676 -1.661 2.615"}], "run_times": ["a search by a learned potential (OrbMol-v2, with a cheap continuum), with single points by B3LYP-D4 in C-PCM water in PySCF, 3 runs (3 to 22 atoms): 18 to 226 s each on 8 vCPUs (AMD EPYC).", "relaxation of the likeliest forms by B3LYP-D4 in C-PCM water, in PySCF, 4 runs (11 to 19 atoms): 79 to 435 s each on 8 vCPUs (AMD EPYC, Intel Xeon).", "a search by a learned potential (OrbMol-v2, with a cheap continuum), with single points and forces by B3LYP-D4 in C-PCM water in PySCF, 2 runs (17 to 19 atoms): 159 to 164 s each on 8 vCPUs (AMD EPYC).", "relaxation of the likeliest forms by B3LYP-D4 in C-PCM water, in PySCF (3 atoms): 17 s on 4 vCPUs (AMD EPYC).", "vibrations by B3LYP-D4 in C-PCM water, in PySCF, 3 runs (3 to 11 atoms): 5 to 188 s each on 4 vCPUs (AMD EPYC).", "def2-TZVPD single points in PySCF, in four functionals in SMD water, and in ωB97M-V also in C-PCM and a vacuum, 13 runs (1 to 19 atoms): 9 to 445 s each on 4 vCPUs (AMD EPYC, Intel Xeon).", "vibrations by B3LYP-D4 in C-PCM water, in PySCF, 4 runs (14 to 19 atoms): 155 to 291 s each on 16 vCPUs (AMD EPYC, Intel Xeon).", "a search of outer waters by a learned potential (OrbMol-v2, with a cheap continuum), 7 runs (37 to 55 atoms): 419 to 1,092 s each on 32 vCPUs (AMD EPYC, Intel Xeon).", "relaxation with outer waters by B3LYP-D4 in C-PCM water, in PySCF, 7 runs (37 to 55 atoms): 310 to 756 s each on 16 vCPUs (AMD EPYC, Intel Xeon).", "vibrations with outer waters by B3LYP-D4 in C-PCM water, in PySCF, 11 runs (37 to 55 atoms): 642 to 2,474 s each on 32 vCPUs (AMD EPYC, Intel Xeon).", "def2-TZVPD single points in PySCF, in three functionals in SMD water, 4 runs (53 to 55 atoms): 1,024 to 1,275 s each on 16 vCPUs (AMD EPYC, Intel Xeon).", "single point by B3LYP-D4 in C-PCM water, in PySCF (1 atoms): 11 s on 4 vCPUs (AMD EPYC).", "def2-TZVPD single points in PySCF, in three functionals in SMD water, 3 runs (37 atoms): 535 to 639 s each on 8 vCPUs (AMD EPYC, Intel Xeon)."]}